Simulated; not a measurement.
{"formula": "Ra2MnCl6", "space_group": "P2_1/c", "property": "band gap", "method": {"name": "HSE06, without phonons or spin–orbit coupling, but for the values that name the coupling", "program": "dft"}, "notes": ["Excitations within a partly filled d shell can absorb light far below this gap.", "That is with the moments along c, and is only an estimate, since a magnet's band edges may be other states in the two methods.", "Coordinates of k are in the reciprocal axes of the conventional cell.", "The remaining notes are on the crystal's structure and ground state.", "Nearly all the compounds of Ra from which the hull is built are copies of like elements' compounds, so a missing competing phase is likelier than usual.", "r²SCAN+U+rVV10 can choose the wrong magnetic order, or give one to a crystal that really has none."], "structure": {"cell": {"a": 6.652, "b": 8.03, "c": 11.674, "beta": 122.73}, "sites": [["Ra", "4e", 0.2846, 0.097, 0.7405], ["Mn", "2a", 0, 0, 0], ["Cl", "4e", 0.175, 0.0166, 0.2513], ["Cl", "4e", 0.2091, 0.7141, 0.0433], ["Cl", "4e", 0.3567, 0.1655, 0.0387]], "relaxed_in": "r²SCAN+U+rVV10 (U = 1.7 eV on Mn)", "starting_structure": "a guess, made by putting other elements into another crystal's structure, with its cell estimated from like compounds, by learned potentials and a fit to DFT's volumes"}, "values": {"band_gap_eV": 5.29, "gap_type": "direct", "valence_top_at": "zone-boundary point k = (0.5, 0, 0)", "conduction_bottom_at": "zone-boundary point k = (0.5, 0, 0)", "least_direct_gap_eV": 5.29, "band_gap_with_spin_orbit_eV": 5.28, "sizes_of_the_largest_moments_within_atomic_spheres_μB": {"Mn": 4.47}}, "ground_state": {"method": "r²SCAN+U+rVV10", "program": "dft", "energy_above_hull_meV_per_atom": 2, "band_gap_eV": 4.46, "band_gap_with_spin_orbit_eV": 4.46, "magnetic_order": "antiferromagnetic"}, "notes_on_the_results": {"notes": ["The valence bands are as high at the zone-boundary point k = (0, 0.5, 0.5), to within 0.01 eV.", "The gap with spin–orbit coupling is HSE06's, less the 0.01 eV that the coupling takes from the gap in r²SCAN+U+rVV10 on this structure."], "on_the_method": {"known_error": "We have no test on such salts of divalent manganese, and in our tests on ten ionic halides without moments, to which it gave 4 to 6 eV, HSE06 was 1.1 to 2.6 eV narrower than the measured band gap."}}, "run_times": {"this_property": ["HSE06 single point with band energies (18 atoms, 8 k-points, bands at 5 k-points, spin-polarised): 40 s on 32 vCPUs (Intel Xeon)."]}}